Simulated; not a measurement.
{"formula": "BiRuO5", "space_group": "P1", "property": "orbital make-up of the electronic states", "method": {"name": "r²SCAN+rVV10, with Löwdin's projections of the states", "program": "our DFT code", "known_error": "In our tests on 61 crystals, our DFT code and VASP agreed within 0.05 eV on a centre and 1 point on a share nine times in ten, but another choice of orbitals often changes a share by 10 to 60% of itself, and typically moves a centre by 0.1 eV, or by 0.3 for an early metal's d and 0.7 for a metal's p."}, "notes": ["Our DFT code projects the states on free atoms' orbitals, made orthogonal by Löwdin's method, and our own script averages over energy, so counts and shares are approximate.", "A shell's centre is the mean energy of the middle 80% of its filled states, over all its element's atoms, and its marks are the means around their 10% and 90% points. Its count includes its share of the bonds, so a formally empty shell has one too.", "What a shell has below the lowest energy that is counted, as in the 2s bands of N, O and F, is left out, so its count can be short.", "Energies are from the valence-band top, and states are counted down to −12 eV, or −17 for Bi 6s. A shell may have gaps between its marks, so its centre is a mean and needn't be a level. Weight in a distant band can pull a mark far out, and the centre too.", "The shares of the highest filled and the lowest empty state are means over any states that are degenerate with them. Those within 0.3 eV can differ, since a flatter band nearby can outweigh that state.", "The rest of the states lies in shells that aren't named, such as most elements' outer s, or in no orbital, as between the atoms. Most metals' empty p shells aren't projected on, so their neighbours' counts and shares take in part of that weight.", "These states are calculated without spin–orbit coupling, which would split Bi 6p.", "The remaining notes are on the crystal's structure and ground state.", "The ground state's two gaps alone don't show whether spin–orbit coupling has inverted the bands.", "Without a U, the gap in r²SCAN+rVV10 of a compound with moments on an open d shell can be several times too narrow.", "The magnetic orders were compared without spin–orbit coupling, which is strong on Ru, and can change which is lowest.", "r²SCAN+rVV10 can choose the wrong magnetic order, or give one to a crystal that really has none."], "caution": "The crystal's structure or ground state is in some doubt; see the notes after the results.", "structure": {"cell": {"a": 5.632, "b": 5.713, "c": 8.092, "alpha": 111.01, "beta": 90.32, "gamma": 113}, "sites": [["Bi", "1a", 0, 0, 0], ["Bi", "1a", 0.4127, 0.7757, 0.6358], ["Ru", "1a", 0.4056, 0.6367, 0.0677], ["Ru", "1a", 0.7871, 0.3442, 0.5823], ["O", "1a", 0.0793, 0.3418, 0.5019], ["O", "1a", 0.0512, 0.743, 0.7529], ["O", "1a", 0.2399, 0.3286, 0.8787], ["O", "1a", 0.259, 0.4753, 0.215], ["O", "1a", 0.2801, 0.8886, 0.1281], ["O", "1a", 0.5765, 0.0014, 0.4353], ["O", "1a", 0.6277, 0.5061, 0.5052], ["O", "1a", 0.5832, 0.8164, 0.8846], ["O", "1a", 0.7112, 0.2635, 0.7703], ["O", "1a", 0.7385, 0.7283, 0.1396]], "relaxed_in": "r²SCAN+rVV10", "starting_structure": "a calculated one from the Alexandria database"}, "values": {"filled_shells": {"Bi 6s": {"electrons_per_atom": 1.6, "centre_eV": -8.77, "lower_mark_eV": -10.8, "upper_mark_eV": -1.8}, "Bi 6p": {"electrons_per_atom": 1.2, "centre_eV": -4.59, "lower_mark_eV": -7.0, "upper_mark_eV": -1.7}, "Ru 4d": {"electrons_per_atom": 5.3, "centre_eV": -5.78, "lower_mark_eV": -7.0, "upper_mark_eV": -1.5}, "O 2p": {"electrons_per_atom": 4.7, "centre_eV": -3.59, "lower_mark_eV": -6.7, "upper_mark_eV": -1.5}}, "shares_within_0.3_eV_of_the_valence_band_top_percent": {"O 2p": 54, "Ru 4d": 39, "Bi 6p": 3, "Bi 6s": 1, "the rest": 3}, "shares_within_0.3_eV_of_the_conduction_band_bottom_percent": {"O 2p": 52, "Ru 4d": 37, "Bi 6s": 5, "Bi 6p": 3, "the rest": 3}, "shares_of_the_highest_filled_state_percent": {"O 2p": 57, "Ru 4d": 38, "Bi 6p": 3, "the rest": 2}, "shares_of_the_lowest_empty_state_percent": {"O 2p": 55, "Ru 4d": 32, "Bi 6s": 7, "Bi 6p": 3, "the rest": 3}}, "ground_state": {"method": "r²SCAN+rVV10", "program": "our DFT code", "energy_above_hull_meV_per_atom": 159, "magnetic_order": "antiferromagnetic"}, "notes_on_the_results": {"notes": ["The remaining notes are on the crystal's structure and ground state.", "The crystal's relaxation moved far from the starting structure."]}, "run_times": {"this_property": ["Our DFT code, r²SCAN+rVV10 single point with density of states (28 atoms, 108 k-points, 484-point k-mesh for the density of states, spin-polarised): 25 min on 16 vCPUs (Intel Xeon)."]}}